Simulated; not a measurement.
{"formula": "Si3N4", "space_group": "Fd-3m", "property": "the gap's shift by zero-point motion and by warming, and its slope", "method": {"name": "the gap with temperature, starting from the crystal as relaxed in r²SCAN", "program": "VASP 6.6.1; our DFT code; the learned potential PET-OMAD; the learned potential PET-MAD", "settings": {"functional": "r2SCAN"}, "run_in": "r²SCAN", "by_quantity": ["band gap: r²SCAN's gap plus its shift to 300 K, by r²SCAN's harmonic phonons, and in part a learned potential's expansion of a structure that it relaxed and DFT didn't", "slope of the gap with temperature, zero-point shift of the gap: r²SCAN's harmonic phonons, and in part a learned potential's expansion of a structure that it relaxed and DFT didn't"], "in_general": "Second-order perturbation theory (Allen, Heine and Cardona, non-adiabatic) shifts the ground state's band edges by PBEsol's or r²SCAN's harmonic phonons, corrected for long polar waves. Thermal expansion comes from a learned potential, which relaxes the crystal itself, and its effect from the ground state's method. Anharmonicity, spin–orbit coupling and excitons are omitted. PBE's zero-point shifts mostly lie within 25% of measured ones (Miglio and others, 2020), and slopes are usually too gentle. A run that names no functional takes r²SCAN where the tool allows that for the crystal, and otherwise PBEsol. In our tests on 15 crystals, r²SCAN's zero-point shifts were 40% over measured ones at the median. PBEsol's shifts are ABINIT's or Quantum ESPRESSO 7.5's, with our own pseudopotentials. r²SCAN's are VASP's, from displaced supercells. Our scripts join the sums and work out α, the expansion, supercells' force constants and, outside ABINIT, the longest waves."}, "caution": "Some of these results are doubtful; see the notes after them.", "structure": {"origin_choice": 2, "cell": {"a": 7.73}, "sites": [["Si", "8a", 0.125, 0.125, 0.125], ["Si", "16d", 0.5, 0.5, 0.5], ["N", "32e", 0.2574, 0.2574, 0.2574]], "relaxed_in": "r²SCAN", "starting_structure": "a calculated one from the Open Quantum Materials Database"}, "values": {"zero-point_shift_of_the_gap_with_r²SCAN's_phonons_in_meV": -431, "shift_of_the_gap_at_300_K_from_the_static_crystal's_with_r²SCAN's_phonons_in_meV": -465, "change_of_the_gap_with_temperature_near_300_K_with_r²SCAN's_phonons_in_meV/K": -0.287, "change_of_the_gap_with_temperature_near_300_K_at_a_fixed_lattice_with_r²SCAN's_phonons_in_meV/K": -0.243, "zero-point_shift_of_the_gap_at_a_fixed_lattice_with_r²SCAN's_phonons_in_meV": -394, "shift_of_the_gap_at_300_K_at_a_fixed_lattice_with_r²SCAN's_phonons_in_meV": -423, "band_gap_at_300_K_with_r²SCAN's_phonons_in_eV": 3.56, "Fröhlich_coupling_α_of_the_more_strongly_coupled_carrier_with_r²SCAN's_phonons": 1.5}, "notes_on_the_results": {"notes": ["The gap with temperature, by the non-adiabatic theory of Allen, Heine and Cardona in VASP, with r²SCAN's electrons and harmonic phonons in the ground state's own cell. Between the ground state's band edges this calculation has a gap of 4.02 eV.", "At a fixed lattice, zero-point motion moves the valence edge (at a point near k = (0.29, 0.29, 0)) by +259 meV and the conduction edge (at Γ) by −135, and so the gap by −394. At 300 K these are +279, −144 and −423 meV.", "For comparison, the long-range field of polar phonons alone would bind a hole by 190 meV (α = 1.5, with ⟨√m⟩² = 1.5 electron masses), and an electron by 100 meV (α = 0.79, with ⟨√m⟩² = 0.4 electron masses). That is Fröhlich's αħω, with ε∞ = 4.9, ε₀ = 12.0 and a mean polar phonon of 126 meV. The Born charges and ε∞ are by perturbation theory in our DFT code, with r²SCAN.", "The phonons' mean energy is 76 meV. The atoms' root mean square displacements along one axis at 0 and 300 K are, in pm: N 4.4 and 4.9; Si 3.7 and 4.5.", "The thermal expansion is by the quasi-harmonic approximation to first order, in the learned potential PET-OMAD, on a structure that the potential relaxed and DFT didn't. Put on the ground state's own cell, it changes the volume by +0.86% at 0 K and +0.98% at 300 K. In r²SCAN that moves the gap by −37 and −42 meV, with a slope of −0.044 meV/K near 300 K. A second learned potential, PET-MAD, gives its own expansion, likewise of a structure that it relaxed, by which the gap in r²SCAN moves by −40 and −46 meV, with a slope of −0.049 meV/K. Such potentials' expansions are typically 10 to 20% off measurement.", "In all, the gap lies −431 meV from the static crystal's at 0 K, and −465 meV at 300 K. Near 300 K it changes by −0.287 meV/K: −0.243 by vibrations and −0.044 by expansion. With r²SCAN's static gap of 4.03 eV, that leaves 3.56 eV at 300 K.", "The phonons were calculated in one supercell, of 112 atoms and with one wave vector for its electrons, and interpolated to a mesh of 14×14×14, with a correction for longer polar waves. Halving that mesh moves the shifts at 0 and 300 K by 16 and 15 meV, and the slope by 0.01 meV/K. The sum's broadening, of 20 meV, makes the polar phonons' part of the slope a tenth or two too steep."], "on_the_method": {"caveats": ["A second learned potential, PET-MAD, gives its own expansion, likewise of a structure that it relaxed, by which the gap in r²SCAN moves by −40 and −46 meV, with a slope of −0.049 meV/K. Such potentials' expansions are typically 10 to 20% off measurement."]}}, "run_times": {"this_calculation": ["Our DFT code, r²SCAN single point, 8 runs (14 atoms): from 4 s (5×5×5 k-mesh) to 6 s (7×7×7 k-mesh) on 4 vCPUs (AMD EPYC), summing to 40 s.", "Our DFT code, r²SCAN DFPT permittivity and Born charges with their ground state (14 atoms, 5×5×5 k-mesh, 5×5×5 k-mesh for the density and further k-points of its own for the field's response): 9 s on 4 vCPUs (AMD EPYC).", "The learned potential PET-OMAD, relaxation, and quasi-harmonic phonons in supercells (14-atom unit cell): 61 s on 4 vCPUs (AMD EPYC).", "Our DFT code, r²SCAN single point with band energies, 8 runs (14 atoms, 5×5×5 k-mesh): from 3 s (bands at 1 k-point) to 8 s (bands at 22 k-points) on 4 vCPUs (AMD EPYC), summing to 47 s.", "The learned potential PET-MAD, relaxation, and quasi-harmonic phonons in supercells (14-atom unit cell): 57 s on 4 vCPUs (AMD EPYC)."]}}